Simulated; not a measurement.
{"formula": "V14MoAu", "space_group": "P4/mmm", "property": "magnetic moments under pressure", "method": {"name": "r²SCAN, from cells of slightly less and more volume with the shape and atoms relaxed, at 0 K", "program": "dft", "known_error": "In our tests of r²SCAN on three strongly magnetic metals, the net moment's fall with pressure was within 12% of the measured one in two of them, but three times too small in YFe₂, and in 29 crystals whose d ln m/d ln V was 1 or more, another meta-GGA found no magnetic order in half, and typically differed by a factor of two in the rest."}, "notes": ["The values leave out spin–orbit coupling."], "caution": "Some of these results are doubtful; see the notes after them.", "values": {"log_moment_slope_with_log_volume": 9.74, "hydrostatic_bulk_modulus_GPa": 171}, "structure": {"cell": {"a": 6.01, "c": 6.052}, "sites": [["V", "1a", 0, 0, 0], ["V", "1c", 0.5, 0.5, 0], ["V", "2e", 0, 0.5, 0.5], ["V", "2f", 0, 0.5, 0], ["V", "8r", 0.2438, 0.2438, 0.2401], ["Mo", "1b", 0, 0, 0.5], ["Au", "1d", 0.5, 0.5, 0.5]], "relaxed_in": "r²SCAN", "starting_structure": "a guess, made by putting other elements into another crystal's structure, and relaxing or resizing it with learned potentials"}, "ground_state": {"method": "r²SCAN", "program": "dft", "energy_above_hull_meV_per_atom": 0, "magnetic_order": "antiferromagnetic"}, "notes_on_the_results": {"notes": ["With 2% less and more volume (steps of 0.02 in ln V), and the shape and atoms relaxed, in the same magnetic order, the pressure changes by +3.54 and −3.30 GPa, which is a bulk modulus of 171 GPa. Each 1% of volume changes a by 0.33% and c by 0.35%.", "The integral of the spin density's size, which is 0.38 μB per atom, changes by −21.24% when squeezed and by +17.71% when stretched, so d ln m/d ln V is 9.74.", "Its elastic constants didn't settle whether the structure is mechanically stable, and these results are for it with its symmetry kept.", "The remaining notes are on the crystal's structure and ground state.", "Only some starts reach its moments, and DFT often gives such a metal moments that the real one lacks, so this one's may not be real.", "In its magnetic order, a distortion strains the crystal by up to 1.0% and shifts atoms by up to 0.01 Å, which is averaged out in the structure that is given."]}, "run_times": {"this_property": ["r²SCAN relaxation in a fixed cell, 8 runs (32 atoms, 192 k-points, spin-polarised): from 74 s (2 steps) to 4.0 min (3 steps) on 16 vCPUs, summing to 20 min."]}}